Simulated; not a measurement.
{"material": "amorphous Sb₄₀Se₃₄Te₂₆", "family": "infrared chalcogenide glasses", "design": {"base": "Se", "second": "Te", "second_percent": 26, "third": "Sb", "third_percent": 40, "fourth": null, "fourth_percent": 0}, "nominal_atomic_percent": {"Sb": 40.0, "Se": 34.0, "Te": 26.0}, "method": "One cell of this glass, which learned potentials quenched from the melt and DFT then relaxed. One cell's values scatter about the glass's. The melts were cooled under a load, which was chosen to bring six trial glasses near their measured densities. So fast a quench leaves more disorder than a real glass has, and the composition may really crystallise or unmix. VASP then calculated the cells in r²SCAN+rVV10 at one k-point, without spin. A cell counts as relaxed if no force is over 0.15 eV/Å. A learned potential proposes how the ions follow a strain or a field, and directions in which it slides are pinned. That can leave one cell's modulus a fifth too high. The moduli are Voigt's averages, an upper bound. Neighbours are counted within 0.4 Å of the sum of their covalent radii but not across four-membered rings, and their means are over the atoms. The mean bond length averages each kind of bond's median. The formation energy is from the elements' crystals and molecules, whose runs had their own cutoff and k-meshes, with no correction. The electrons' responses are plain r²SCAN's. The spectrum is of independent electrons on a finer mesh, with the empty bands raised by HSE06's shift. Tauc's line is fitted where α is 100,000 to 400,000 per cm. The index is at 1550 nm, from that spectrum alone. The index leaves out the defects' absorption, below the Tauc gap or under 0.25 eV in r²SCAN. A nearly gapless cell's index can be a fifth from the others'.", "check_against_measurements": {"summary": "Against measurements on chalcogenide films and glasses, this method's mean error, and its root-mean-square error in a change, were: density 3% low and 4% (32 cases, and 1 with no value); Young's modulus 14% low and 20% (32 cases); index 7% high and 11% (18 cases); dielectric constant κ 4% high and 24% (8 cases, and 2 with no value); Tauc gap 22% low and 29% (27 cases). Over amorphous materials of all sorts, they were 1% high and 2% for 50 bond lengths, and 1% high and 13% for 53 coordination numbers. Between like materials the Tauc gap did no better than predicting no change. There were too few cases to judge dielectric constant κ. No formation energy or thermal conductivity was compared.", "properties": {"density": {"bar": "met", "least_change_taken_as_resolved": "10%"}, "Young's modulus": {"bar": "missed, with an error in a change of 20%, against a bar of 13% and 44% for predicting no change", "least_change_taken_as_resolved": "22%"}, "refractive index": {"bar": "missed, with an error in a change of 11%, against a bar of 3.5% and 22% for predicting no change", "least_change_taken_as_resolved": "13%"}, "mean bond length": {"bar": "missed, with an error in a change of 2.7% among films, against a bar of 2% and 22% for predicting no change", "least_change_taken_as_resolved": "4%"}, "mean coordination number": {"bar": "missed, with an error in a change of 13% (15% among films), against a bar of 10% and 69% for predicting no change", "least_change_taken_as_resolved": "17%"}}, "failed": {"Tauc gap, between like materials": "an error in a change of 29%, against a bar of 9% and 24% for predicting no change"}}, "atoms_in_the_cell": {"Sb": 40, "Se": 34, "Te": 26}, "density_g_per_cm3": 5.475, "youngs_modulus_gpa": 16.822, "mean_coordination": 2.72, "mean_bond_length_angstrom": 2.778, "formation_energy_ev_per_atom": -0.114, "refractive_index": 4.065, "tauc_gap_ev": 0.925, "bulk_modulus_gpa": 16.119, "shear_modulus_gpa": 6.343, "electronic_dielectric_constant": 15.073, "hse06_gap_between_levels_at_gamma_ev": 1.168, "failures": [], "structure_from_the_learned_potential": {"cubic_cell_side_angstrom": 14.736, "positions_angstrom": {"Sb": [[7.439, 6.914, 6.859], [1.403, 12.447, 2.972], [2.151, 4.514, 1.952], [8.972, 6.179, 10.391], [9.422, 6.317, 3.021], [14.363, 13.458, 6.532], [0.568, 6.406, 8.723], [4.427, 10.197, 3.763], [4.869, 5.979, 12.069], [10.184, 4.189, 6.381], [10.893, 10.982, 13.873], [5.49, 13.639, 6.869], [2.633, 9.909, 7.669], [10.56, 9.888, 2.743], [13.012, 6.654, 12.24], [6.26, 2.003, 12.421], [10.138, 9.888, 6.192], [7.304, 12.865, 3.304], [2.802, 12.971, 10.143], [12.333, 14.122, 10.123], [0.505, 12.557, 13.967], [4.492, 2.577, 6.655], [8.631, 2.247, 2.568], [4.585, 14.245, 0.105], [0.762, 2.565, 6.843], [14.568, 9.496, 0.212], [2.294, 6.345, 5.297], [13.066, 3.09, 10.112], [1.555, 2.43, 14.006], [13.6, 7.444, 2.114], [5.885, 5.001, 1.251], [11.679, 14.343, 2.963], [0.804, 9.603, 11.189], [12.414, 3.722, 2.356], [8.073, 8.111, 14.297], [9.788, 13.671, 13.405], [0.611, 0.948, 3.461], [8.599, 0.371, 10.007], [7.371, 10.017, 10.714], [9.966, 14.074, 6.498]], "Se": [[1.821, 10.125, 1.809], [9.531, 14.661, 1.458], [8.533, 8.528, 4.613], [6.6, 8.0, 9.273], [2.759, 4.032, 7.996], [0.484, 3.559, 3.826], [11.072, 7.877, 1.103], [13.952, 12.036, 4.309], [6.872, 7.362, 1.905], [13.542, 0.706, 1.457], [9.957, 6.633, 7.636], [2.705, 1.204, 1.222], [12.172, 9.208, 4.82], [2.781, 11.723, 5.078], [2.592, 0.779, 5.849], [9.97, 12.896, 10.809], [11.117, 4.979, 11.469], [4.692, 13.256, 2.464], [6.298, 1.496, 0.218], [8.377, 10.531, 0.71], [12.091, 12.551, 7.551], [6.394, 11.179, 5.129], [0.847, 11.595, 8.975], [4.591, 11.479, 8.93], [1.064, 7.891, 13.274], [13.428, 0.913, 5.429], [9.851, 12.11, 4.644], [4.381, 4.382, 3.352], [10.676, 2.017, 4.155], [1.774, 6.995, 2.799], [5.206, 0.943, 8.563], [10.935, 1.21, 8.739], [13.817, 5.367, 0.607], [0.53, 7.933, 6.438]], "Te": [[3.565, 2.974, 11.976], [6.081, 4.686, 8.463], [7.409, 5.144, 12.905], [2.916, 8.105, 9.874], [7.094, 12.402, 13.572], [12.367, 11.77, 1.423], [7.963, 12.688, 8.03], [9.944, 4.166, 0.836], [3.79, 6.419, 14.661], [9.842, 8.788, 11.448], [0.312, 1.034, 9.167], [8.46, 3.381, 8.871], [0.679, 0.223, 12.446], [7.189, 0.443, 4.992], [7.766, 4.548, 4.801], [13.174, 4.567, 7.683], [12.191, 0.968, 12.677], [4.509, 8.087, 5.775], [13.261, 11.657, 12.126], [2.848, 11.48, 12.638], [5.709, 8.893, 12.813], [13.283, 8.165, 9.734], [11.986, 5.691, 4.409], [9.475, 1.917, 12.339], [5.989, 14.009, 11.455], [0.275, 4.77, 11.515]]}}, "structure_relaxed_by_dft": {"cubic_cell_side_angstrom": 14.884, "positions_angstrom": {"Sb": [[7.925, 7.364, 6.576], [2.322, 12.442, 2.563], [2.006, 4.544, 2.211], [8.319, 6.337, 10.222], [9.766, 6.711, 3.127], [14.509, 13.526, 6.752], [0.493, 6.156, 9.03], [4.575, 9.797, 3.782], [4.404, 5.873, 12.338], [10.248, 4.274, 6.544], [10.897, 10.899, 13.976], [5.378, 13.295, 7.039], [2.503, 9.45, 7.524], [11.092, 10.368, 2.821], [12.739, 6.609, 12.254], [6.378, 2.134, 12.383], [11.017, 10.713, 6.36], [7.187, 13.146, 3.221], [2.654, 12.644, 9.743], [12.533, 14.253, 10.415], [0.747, 12.823, 13.609], [4.22, 2.039, 6.763], [8.758, 2.443, 2.657], [4.559, 14.688, 0.227], [0.555, 2.397, 6.932], [14.75, 9.672, 0.426], [2.444, 6.005, 5.457], [12.971, 3.029, 10.591], [1.292, 2.251, 13.833], [14.107, 7.673, 2.548], [5.727, 5.187, 1.346], [11.625, 14.72, 2.828], [0.661, 9.524, 11.233], [12.686, 3.975, 2.831], [8.046, 8.058, 14.634], [10.01, 13.68, 13.486], [0.385, 0.843, 3.416], [8.786, 0.434, 10.174], [7.321, 10.168, 11.245], [9.571, 14.357, 6.606]], "Se": [[2.326, 10.285, 1.049], [9.463, 0.21, 1.406], [9.141, 8.865, 4.745], [6.717, 8.274, 9.484], [2.629, 3.718, 8.06], [0.519, 3.971, 4.422], [11.675, 8.254, 1.391], [14.85, 13.092, 3.378], [6.747, 7.487, 2.085], [13.405, 1.298, 1.485], [10.065, 6.624, 7.986], [2.513, 1.323, 1.087], [12.958, 10.157, 4.761], [2.581, 11.134, 4.812], [2.433, 0.422, 5.802], [9.988, 13.024, 10.935], [11.143, 4.732, 11.404], [4.986, 14.558, 2.808], [6.1, 1.864, 0.068], [8.751, 10.442, 0.747], [12.21, 12.701, 7.751], [6.433, 11.243, 4.939], [0.695, 11.201, 8.726], [4.645, 11.245, 8.748], [0.598, 7.996, 13.478], [13.477, 0.752, 5.441], [9.978, 12.553, 4.706], [4.365, 4.315, 3.472], [10.634, 2.089, 4.399], [2.079, 7.077, 3.066], [4.819, 0.448, 8.748], [11.193, 1.369, 9.107], [14.058, 5.527, 1.043], [0.607, 7.641, 6.579]], "Te": [[3.232, 3.266, 11.912], [6.29, 5.002, 8.592], [7.056, 5.154, 13.036], [2.937, 7.954, 9.915], [7.293, 12.722, 13.793], [12.422, 12.321, 1.127], [7.917, 12.596, 8.123], [10.318, 4.295, 1.094], [3.474, 6.401, 0.063], [9.73, 8.836, 11.819], [0.226, 0.304, 9.048], [8.065, 2.923, 8.143], [2.077, 0.068, 12.276], [7.252, 0.373, 5.153], [7.976, 5.014, 4.863], [13.358, 4.352, 7.855], [12.856, 0.892, 12.801], [4.735, 7.932, 5.909], [13.531, 11.68, 12.086], [2.876, 11.341, 12.362], [5.713, 9.044, 13.345], [13.298, 8.034, 9.779], [12.04, 6.127, 4.755], [9.197, 1.894, 12.547], [6.152, 14.13, 11.655], [0.163, 4.994, 11.897]]}}, "run_times": ["melt and quench on a learned NEP in LAMMPS, and an anneal on PET-MAD-S 1.6, 6 runs (100 atoms): 726 to 992 s each on 4 vCPUs (AMD EPYC, Intel Xeon).", "r²SCAN+rVV10 relaxation in VASP, 5 runs (100 atoms): 873 to 3,159 s each on 16 vCPUs (AMD EPYC, Intel Xeon).", "r²SCAN response to a field in VASP, with no result, 2 runs: 4,052 to 7,042 s each on 16 vCPUs (AMD EPYC, Intel Xeon).", "r²SCAN+rVV10 elastic constants in VASP, 5 runs (100 atoms): 986 to 1,616 s each on 16 vCPUs (AMD EPYC, Intel Xeon).", "HSE06 levels in VASP, 3 runs (100 atoms): 212 to 294 s each on 16 vCPUs (AMD EPYC, Intel Xeon).", "r²SCAN optical spectrum in VASP, 3 runs (100 atoms): 437 to 560 s each on 16 vCPUs (Intel Xeon).", "r²SCAN response to a field in VASP (100 atoms): 3,354 s on 16 vCPUs (Intel Xeon).", "r²SCAN+rVV10 force constants in VASP (100 atoms): 569 s on 16 vCPUs (Intel Xeon)."]}